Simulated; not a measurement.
{"formula": "AuGeAs", "space_group": "C2", "property": "Raman spectrum", "method": {"name": "harmonic modes at Γ, from force constants, Born charges and Raman tensors by perturbation theory in r²SCAN, with Placzek's formula for a powder's areas at 532 nm and 300 K, off resonance", "program": "The DFT code, with our own scripts for the modes, their symmetries and their areas", "known_error": "In our tests on 40 insulators, half of 110 measured Raman lines were met within 1.4%, and nine in ten within 7%."}, "notes": ["Strongest means of largest area. Widths aren't calculated, and a narrow line may stand taller.", "Only a few kinds of bond are examined in naming a mode's motion, so it may also stretch others.", "Polar modes are given at their transverse frequencies, with only the Raman area that is scattered within about 15 cm⁻¹ of those. Their longitudinal and oblique waves scatter at other frequencies, and are left out of the lines, the total and the shares.", "Stability away from Γ wasn't calculated.", "The values leave out spin–orbit coupling."], "caution": "Some of these results are doubtful; see the notes after them.", "structure": {"cell": {"a": 7.51, "b": 6.267, "c": 6.338, "beta": 118.85}, "sites": [["Au", "4c", 0.2486, 0, 0.2468], ["Ge", "4c", 0.1858, 0.3693, 0.0791], ["As", "4c", 0.1853, 0.1255, 0.5851]], "relaxed_in": "r²SCAN", "starting_structure": "a calculated one from the Materials Project"}, "values": {"lines_allowed_by_symmetry": 15, "strongest_line_cm-1": null, "strongest_line_percent_of_area": null, "strongest_line_efficiency_1e-9_per_cm_per_sr": null, "total_efficiency_1e-9_per_cm_per_sr": null, "lines": [{"frequency_cm-1": 68, "symmetry": "A", "area_percent_of_strongest": null, "kinetic_energy_and_motion": "Au 96%"}, {"frequency_cm-1": 93, "symmetry": "B", "area_percent_of_strongest": null, "kinetic_energy_and_motion": "Au 68%, Ge 26%"}, {"frequency_cm-1": 106, "symmetry": "A", "area_percent_of_strongest": null, "kinetic_energy_and_motion": "Au 78%"}, {"frequency_cm-1": 108, "symmetry": "B", "area_percent_of_strongest": null, "kinetic_energy_and_motion": "As 54%, Ge 41%"}, {"frequency_cm-1": 118, "symmetry": "B", "area_percent_of_strongest": null, "kinetic_energy_and_motion": "Au 41%, Ge 30%, As 29%"}, {"frequency_cm-1": 173, "symmetry": "A", "area_percent_of_strongest": null, "kinetic_energy_and_motion": "Au 41%, Ge 31%, As 27%"}, {"frequency_cm-1": 180, "symmetry": "B", "area_percent_of_strongest": null, "kinetic_energy_and_motion": "Au 46%, Ge 29%, As 25%"}, {"frequency_cm-1": 199, "symmetry": "A", "area_percent_of_strongest": null, "kinetic_energy_and_motion": "As 56%, Ge 44%"}, {"frequency_cm-1": 229, "symmetry": "B", "area_percent_of_strongest": null, "kinetic_energy_and_motion": "As 69%, Au 21%"}, {"frequency_cm-1": 234, "symmetry": "A", "area_percent_of_strongest": null, "kinetic_energy_and_motion": "Ge 47%, As 31%, Au 22%"}, {"frequency_cm-1": 243, "symmetry": "A", "area_percent_of_strongest": null, "kinetic_energy_and_motion": "As 89%; stretches As–As"}, {"frequency_cm-1": 248, "symmetry": "B", "area_percent_of_strongest": null, "kinetic_energy_and_motion": "Ge 79%, As 15%"}, {"frequency_cm-1": 251, "symmetry": "A", "area_percent_of_strongest": null, "kinetic_energy_and_motion": "Ge 85%"}, {"frequency_cm-1": 255, "symmetry": "B", "area_percent_of_strongest": null, "kinetic_energy_and_motion": "As 58%, Ge 42%; stretches Ge–As"}, {"frequency_cm-1": 260, "symmetry": "A", "area_percent_of_strongest": null, "kinetic_energy_and_motion": "As 53%, Ge 47%; stretches Ge–As"}], "optical_modes_by_where_symmetry_allows_them": {"Raman and infrared": "8A + 7B"}, "mean_electronic_permittivity": 24.54}, "ground_state": {"method": "r²SCAN", "program": "dft", "energy_above_hull_meV_per_atom": 36, "magnetic_order": "none"}, "notes_on_the_results": {"notes": ["In r²SCAN the crystal has almost no gap, so any laser would be in resonance.", "In r²SCAN the least direct gap is only 0.56 eV, under our limit of 0.7 eV, below which a response of third order depends strongly on the gap, and may not be converged. So the lines' areas are unsettled, and nothing that rests on them counts as a value.", "By the unsettled areas, the line of largest area, at 199 cm⁻¹ and of symmetry A, has an efficiency of 51622 × 10⁻⁹ per cm and steradian, and 42% of the area of all the transverse lines. Together, they have 123635 × 10⁻⁹ per cm and steradian.", "In the vibration at 199 cm⁻¹, with the largest move of an atom taken as 0.1 Å, the first-order changes of length include +0.05 Å for As–As (2.45 Å long), +0.03 Å for Ge–As (2.46 Å long), +0.05 Å for Ge–Ge (2.47 Å long), −0.09 to +0.05 Å for Au–Ge (2.48 to 2.50 Å long) and −0.10 to +0.07 Å for Au–As (2.53 Å long).", "With a least direct gap of only 0.56 eV in r²SCAN, the Raman strengths are rough, and in our test a gap of 1.2 eV gave ZnO the wrong strongest line. They grow fast as a gap narrows, so any error in the gap shows in them, and a laser of 2.33 eV that is near the real gap, or above it, gives other strengths, by resonance.", "The remaining notes are on the crystal's structure and ground state.", "The crystal lies 36 meV per atom above another structure of this formula, one from our own calculations in space group Cc.", "In r²SCAN, a gap as narrow as this crystal's is often half the real one, or less."]}, "run_times": {"this_property": ["r²SCAN DFPT Γ-point phonons, permittivity and Born charges with their ground state (6 atoms, 300 k-points, 1,690-point k-mesh for the density and further k-points of its own for the field's response): 3.8 min on 16 vCPUs (AMD EPYC).", "r²SCAN DFPT Raman tensors and χ⁽²⁾ with their ground state (6 atoms, 100 k-points, 567-point k-mesh for the density and further k-points of its own for the field's response): 35 min on 16 vCPUs (AMD EPYC).", "Together these used 10 vCPU-hours."]}}